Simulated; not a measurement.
{"formula": "Ti2Co2Pd", "space_group": "P4/mbm", "property": "altermagnetism and spin splitting", "method": {"name": "r²SCAN", "program": "The DFT code and BoltzTraP2 26.3.1", "known_error": "Its classing of a given order agreed with a second analysis for all 137 antiferromagnets in our tests, and r²SCAN overstated the largest splitting by 40% in the one metal that we set against photoemission (Yang et al., arXiv:2405.12575)."}, "notes": ["The remaining notes are on the crystal's structure and ground state.", "r²SCAN puts the magnetic metals Cr, Fe and Co too low in energy beside many of their compounds, so one that has been made can seem unstable, most of all where that element is among its competing phases.", "r²SCAN can give a metal moments that are too large, or that the real one lacks, and can choose the wrong order."], "values": {"is_altermagnet": true, "largest_spin_moment_within_a_sphere_μB": 1.06, "wave_type": "d", "mean_splitting_in_the_top_1_eV_of_filled_states_eV": 0.05, "mean_splitting_in_the_bottom_1_eV_of_empty_states_eV": 0.053, "largest_splitting_in_those_filled_states_eV": 0.371, "largest_spin_polarisation_of_a_current_percent": 47, "is_clearly_below_other_sorts_of_order": null, "best_other_order_less_best_altermagnet_meV_per_magnetic_atom": 4.9}, "structure": {"cell": {"a": 6.768, "c": 2.958}, "sites": [["Ti", "4g", 0.1772, 0.6772, 0], ["Co", "4h", 0.378, 0.878, 0.5], ["Pd", "2b", 0, 0, 0.5]], "relaxed_in": "r²SCAN", "starting_structure": "a calculated one from the Alexandria database"}, "ground_state": {"method": "r²SCAN", "program": "dft", "energy_above_hull_meV_per_atom": 126, "magnetic_order": "antiferromagnetic"}, "notes_on_the_results": {"notes": ["In the calculated order, spins are parallel out to 3.77 Å, and opposed in all of the Co–Co pairs at 3.80 Å and in all at 4.82 Å. The real crystal's pattern can be another.", "It is an altermagnet, of d-wave type. No translation or inversion takes one spin's atoms to the other's, but a fourfold rotation does. So the two spins' bands are split, with a sign that changes across two surfaces through Γ. Of the orders that were searched, the best that isn't an altermagnet lies 5.7 meV per Co higher. An order that alternates from cell to cell is no altermagnet. For each of the 5 distinct ways to double the cell, the one that is most like this order was also run, with no atom moved from this order's own relaxed structure. The lowest of those, which alternates across the (100) planes, lies 4.9 meV per Co higher. The energy that is given for the best other order counts the lowest of the doubled cells too.", "The splittings leave out spin–orbit coupling, and are between each band and the same band of the other spin at its k-point. A mean splitting is over a mesh of 1,009 k-points that is skewed to keep off the planes where symmetry allows no splitting. The largest splitting found in the top 1 eV of the filled states is 0.37 eV, between −0.05 and +0.33 eV from the Fermi level, at a point near k = (0.36, 0.21, 0.3). Bands are paired in order of energy, which understates a splitting where they cross. By BoltzTraP2, at 300 K and with one relaxation time for both spins, a current is polarised by up to 47%, one way along [1 1 0] and the other way along [1 −1 0]. Here k is in the reciprocal axes of the conventional cell."]}, "run_times": {"this_property": ["r²SCAN single point with band energies (10 atoms, 648 k-points, bands at 504 k-points, spin-polarised): 33 s on 16 vCPUs (AMD EPYC).", "BoltzTraP2, band interpolation and Boltzmann transport for one spin (10 atoms, 9 bands, 256 irreducible k-points): 3 s on 16 vCPUs (AMD EPYC).", "r²SCAN single point (10 atoms, 320 k-points, spin-polarised): 27 s on 4 vCPUs (Intel Xeon).", "r²SCAN single point, 5 runs (20 atoms, 160 k-points, spin-polarised): 20 to 43 s each on 16 vCPUs (AMD EPYC), summing to 2.5 min.", "Together these used 51 vCPU-minutes."]}}